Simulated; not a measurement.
{"formula": "C20H26CuN4O8", "space_group": "P-1", "property": "relaxed structure and formation energy", "method": {"name": "r²SCAN+rVV10", "program": "dft", "known_error": "On molecular and organic crystals with hydrogen in our tests, none with a Hubbard U, it put 14 formation energies 0.1 eV per atom below their measured enthalpies, and made volumes 5% too small, on average. Its competing phases and elements may have used any of our builds. Put on one zero, their energies agreed within 0.13 meV per atom in nine of ten, but about one magnetic run in fifty ended in another state."}, "notes": ["The hull is built from a list of measured and predicted phases of these elements, in the same method. Most of those were relaxed by a learned potential and then loosely by DFT, which in a few left the potential's cell as it was.", "In our tests the cohesive energies of 22 transition metals missed by 0.4 eV per atom on average, and a compound carries its elements' errors in proportion.", "The formation energy leaves out zero-point energy, which matters with so much hydrogen.", "The cohesive energy is relative to free atoms, and not to free molecules.", "An organic compound can lie far above the hull and still keep, since its bonds change only over high barriers.", "The groups are judged by their atoms' distances, and leave out bonds to metals.", "A label such as N1 counts that element's sites, in the structure's order.", "The formation energy is relative to N₂ molecules, H₂ molecules, fcc Cu, graphite and O₂ molecules.", "Our list of phases has no other structure of this formula, so none was compared.", "r²SCAN binds monovalent Cu in oxides too weakly against divalent Cu and the metal, by about 0.1 eV for each Cu atom in our test against measurement. So it makes Cu₂O unstable against CuO and Cu, though the real one is stable.", "Its gap is called direct or indirect in the zone of the magnetic cell, which is twice as large as the crystal's primitive cell and folds its bands.", "Without a U, the gap in r²SCAN+rVV10 of a compound with moments on an open d shell can be several times too narrow.", "r²SCAN+rVV10 can choose the wrong magnetic order, or give one to a crystal that really has none."], "caution": "Some of these results are doubtful; see the notes after them.", "values": {"formation_energy_eV_per_atom": -0.285, "energy_above_hull_meV_per_atom": 241, "cohesive_energy_eV_per_atom": 4.71, "band_gap_eV": 1.65, "gap_is_direct": true, "least_direct_gap_eV": 1.65, "density_g_per_cm3": 1.62, "volume_Å3_per_atom": 8.92, "magnetic_order": "antiferromagnetic", "kind_of_order_is_decided_in_this_method": true, "net_moment_μB_per_formula_unit": 0.0, "covalent_groups_of_non_metals_per_formula_unit": {"C3H7NO": 2, "C7H6NO3": 2}, "dimensions_of_bonding": 0, "is_polar": false, "nearest_neighbours_Å": {"H–O": 0.99, "H–C": 1.08, "C–O": 1.24, "N–C": 1.29, "C–C": 1.38, "Cu–O": 1.92}, "neighbours": {"N1": "3 C (1 at 1.33 and 2 at 1.45 Å)", "N2": "1 C at 1.29 Å, 1 O at 1.39 Å (C–N–O 114°) and 1 Cu at 1.92 Å", "H1 and H11": "1 O at 0.99 Å, facing 1 O at 1.68 to 1.71 Å (O–H···O 143 to 164°)", "H2, H3, H4, H5, H6, H7, H8, H9, H10, H12 and H13": "1 C at 1.08 to 1.10 Å", "Cu": "2 O at 1.92 Å and 2 N at 1.92 Å [CuO₂N₂ square]", "C1": "1 H at 1.10 Å, 1 O at 1.24 Å and 1 N at 1.33 Å (O–C–N 124°)", "C2 and C3": "3 H at 1.09 Å and 1 N at 1.45 Å", "C4 and C10": "1 O at 1.31 to 1.35 Å and 2 C at 1.39 to 1.43 Å", "C5, C6 and C9": "1 H at 1.08 to 1.09 Å and 2 C at 1.38 to 1.41 Å (C–C–C 119 to 122°)", "C7": "1 H at 1.09 Å, 1 N at 1.29 Å and 1 C at 1.43 Å (N–C–C 124°)", "C8": "3 C (1 at 1.41 and 2 at 1.43 Å)", "O1": "1 C at 1.31 Å and 1 Cu at 1.92 Å (C–O–Cu 129°)", "O2": "1 H at 0.99 Å and 1 N at 1.39 Å", "O3": "1 C at 1.24 Å", "O4": "1 H at 0.99 Å and 1 C at 1.35 Å"}, "lowest_mixture_of_other_formulas": [{"formula": "NH3·H2O", "space_group": "Pbca", "share_of_atoms": 0.356, "formation_energy_eV_per_atom": -0.675}, {"formula": "C", "share_of_atoms": 0.331}, {"formula": "H2O", "space_group": "R-3", "share_of_atoms": 0.152, "formation_energy_eV_per_atom": -1.067, "structure_is_from": "the Materials Project"}, {"formula": "(NH4)2CO3·H2O", "space_group": "Pnma", "share_of_atoms": 0.144, "formation_energy_eV_per_atom": -0.855, "structure_is_from": "OQMD"}, {"formula": "Cu", "share_of_atoms": 0.017}], "energy_above_that_mixture_meV_per_atom": 241}, "structure": {"cell": {"a": 6.056, "b": 7.027, "c": 13.034, "alpha": 89.88, "beta": 104.76, "gamma": 100.8}, "sites": [["N", "2i", 0.0201, 0.7588, 0.4639], ["N", "2i", 0.1995, 0.2237, 0.9662], ["H", "2i", 0.0656, 0.3662, 0.0451], ["H", "2i", 0.2139, 0.3092, 0.6861], ["H", "2i", 0.1248, 0.6782, 0.6163], ["H", "2i", 0.0873, 0.0595, 0.6585], ["H", "2i", 0.2082, 0.0378, 0.2644], ["H", "2i", 0.2347, 0.5726, 0.819], ["H", "2i", 0.306, 0.172, 0.5969], ["H", "2i", 0.233, 0.6712, 0.3763], ["H", "2i", 0.3292, 0.9096, 0.4355], ["H", "2i", 0.3106, 0.7639, 0.1777], ["H", "2i", 0.3285, 0.355, 0.3214], ["H", "2i", 0.3587, 0.7047, 0.5151], ["H", "2i", 0.4764, 0.3671, 0.9166], ["Cu", "1a", 0, 0, 0], ["C", "2i", 0.0237, 0.2837, 0.4427], ["C", "2i", 0.1569, 0.1922, 0.6246], ["C", "2i", 0.2484, 0.7612, 0.4471], ["C", "2i", 0.2777, 0.869, 0.8714], ["C", "2i", 0.3341, 0.7178, 0.8189], ["C", "2i", 0.3529, 0.0608, 0.2284], ["C", "2i", 0.3637, 0.2277, 0.9191], ["C", "2i", 0.4077, 0.0611, 0.8711], ["C", "2i", 0.409, 0.9104, 0.1788], ["C", "2i", 0.484, 0.2489, 0.2298], ["O", "2i", 0.1094, 0.8288, 0.9186], ["O", "2i", 0.1859, 0.4029, 0.0057], ["O", "2i", 0.2112, 0.2794, 0.4217], ["O", "2i", 0.4382, 0.4014, 0.2778]], "relaxed_in": "r²SCAN+rVV10", "before_relaxation": {"source": "a measured one from the Crystallography Open Database", "space_group": "P-1", "cell": {"a": 6.197, "b": 7.304, "c": 13.142, "alpha": 91.39, "beta": 102.25, "gamma": 101.07}, "sites": [["N", "2i", 0.0331, 0.7482, 0.469], ["N", "2i", 0.1968, 0.2193, 0.9652], ["H", "2i", 0.0808, 0.3829, 0.0361], ["H", "2i", 0.0942, 0.3318, 0.6774], ["H", "2i", 0.1029, 0.7363, 0.6188], ["H", "2i", 0.1096, 0.1262, 0.648], ["H", "2i", 0.2299, 0.0401, 0.2585], ["H", "2i", 0.2699, 0.606, 0.8265], ["H", "2i", 0.2732, 0.2947, 0.6154], ["H", "2i", 0.297, 0.6857, 0.4227], ["H", "2i", 0.3116, 0.9014, 0.4393], ["H", "2i", 0.3322, 0.7952, 0.1838], ["H", "2i", 0.3339, 0.3577, 0.3067], ["H", "2i", 0.3586, 0.7816, 0.5359], ["H", "2i", 0.4503, 0.3359, 0.9122], ["Cu", "1a", 0, 0, 0], ["C", "2i", 0.0169, 0.2696, 0.4382], ["C", "2i", 0.1234, 0.2511, 0.6254], ["C", "2i", 0.27, 0.7821, 0.4665], ["C", "2i", 0.2857, 0.8732, 0.8729], ["C", "2i", 0.3489, 0.7274, 0.825], ["C", "2i", 0.3519, 0.0611, 0.2266], ["C", "2i", 0.3587, 0.2209, 0.9167], ["C", "2i", 0.4069, 0.0604, 0.8697], ["C", "2i", 0.4131, 0.9155, 0.1811], ["C", "2i", 0.4742, 0.2427, 0.2249], ["O", "2i", 0.1158, 0.8358, 0.9218], ["O", "2i", 0.1809, 0.3947, 0.0033], ["O", "2i", 0.1981, 0.2921, 0.4211], ["O", "2i", 0.4233, 0.3931, 0.2698]]}}, "measured": ["The calculation began from the structure of COD 7222274 (Baruah and Tarai, RSC Adv., 2015, doi:10.1039/C5RA18559A)."], "notes_on_the_results": {"notes": ["DFT reaches this structure both by itself and after a learned potential has taken the relaxation's first steps. No distortion of lower symmetry was looked for, except any that an order of spins or orbitals brings, so the crystal may be unstable against one.", "The crystal's relaxation moved far from the starting structure.", "Its volume ends 8% smaller than in the measured structure from which it began. The calculation leaves out thermal and zero-point expansion.", "The strongest bonds, judged by their lengths, form separate CuC₁₄O₆N₂H₁₂ and C₃H₇ON groups, and the shortest contact between those is H–O at 1.68 Å. Between atoms other than H it is O–O at 2.65 Å."]}, "run_times": {"relaxation_and_ground_state": ["The learned potential PET-MAD, first guess at the structure, which DFT may not use (59 atoms): 43 s on 4 vCPUs (Intel Xeon).", "r²SCAN+rVV10 single point, 17 runs: from 8 s (59 atoms, 18 k-points, spin-polarised, light settings) to 16 s (118 atoms, 9 k-points, spin-polarised, light settings) on 16 vCPUs, summing to 3.4 min.", "r²SCAN+rVV10 relaxation, 5 runs (spin-polarised): from 37 s (59 atoms, 90 k-points, 2 steps) to 73 s (59 atoms, 24 k-points, 16 steps) on 16 vCPUs (AMD EPYC), summing to 4.5 min.", "r²SCAN+rVV10 single point with band energies, 2 runs (118 atoms, 48 k-points, spin-polarised): 84 s (bands at 45 k-points) and 2.1 min (bands at 88 k-points) on 16 vCPUs (AMD EPYC).", "Together these used 3.1 vCPU-hours."]}}